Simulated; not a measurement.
{"series": "Capture at the levels of Ag_Sn in rutile SnO₂", "what_changes": "the charge", "about": "These values are gathered from the members' own records, and the series may have further members that aren't given here. A pair of members is compared in the methods that have both. The methods disagree on it if two put it in opposite orders, each by more than any stated margin, and it's otherwise too close to tell if one is within that margin. Signs are counted likewise. A percentage is null where the mean size is within the margin. Agreement between methods doesn't show that they're right.", "quantities": [{"quantity": "the level above the valence band, in eV", "methods_and_checks": ["DFT, in supercells of 120 to 224 sites, with the screened hybrid HSE06, r²SCAN with 1/ε∞ of exact exchange (DD-r²SCAN), the middle-range hybrid HISS and plain r²SCAN. Each has its own band edges and its own curves, along the line between the two charges' minima. A small v is a vacancy. HSE06's levels passed their lab check, missing 55 measured ones, mostly in Si, Ge and GaN, by 0.13 eV on average (10% of the gap), while HISS's and r²SCAN's failed it. HSE06's differences within a host missed by 0.14 eV, nearly their own mean size, its only three in oxides were about 0.4 eV too shallow, and no gate oxide or silicon nitride was checked."], "members": [{"member": "(+1/0)", "note": "Its own record has further notes.", "HSE06": 0.86, "DD-r²SCAN": 1.24, "HISS": 1.18, "r²SCAN": 0.3}, {"member": "(0/-1)", "HSE06": 1.42, "DD-r²SCAN": 1.74, "HISS": 1.71, "r²SCAN": 0.88}, {"member": "(-1/-2)", "note": "It's outside the gap in r²SCAN.", "HSE06": 2.77, "DD-r²SCAN": 3.27, "HISS": 3.12, "r²SCAN": 2.22}], "agreement": {"margin": 0.03, "all methods": {"on_each_member's_sign": {"agree": 3, "disagree": 0}, "on_each_pair's_order": {"agree": 3, "disagree": 0}}, "DD-r²SCAN against HSE06": {"on_each_member's_sign": {"agree": 3, "disagree": 0}, "on_each_pair's_order": {"agree": 3, "disagree": 0}, "mean_absolute_difference_as_percent_of_the_mean_size": 23.8, "mean_absolute_difference_in_changes_between_members_as_percent_of_their_mean_size": 9.4}, "HISS against HSE06": {"on_each_member's_sign": {"agree": 3, "disagree": 0}, "on_each_pair's_order": {"agree": 3, "disagree": 0}, "mean_difference": 0.32, "mean_absolute_difference_as_percent_of_the_mean_size": 19.0, "mean_absolute_difference_in_changes_between_members_as_percent_of_their_mean_size": 3.1}, "r²SCAN against HSE06": {"on_each_member's_sign": {"agree": 3, "disagree": 0}, "on_each_pair's_order": {"agree": 3, "disagree": 0}, "mean_difference": -0.55, "mean_absolute_difference_as_percent_of_the_mean_size": 32.7}}}, {"quantity": "the mean of the two charges' relaxation energies, in eV", "methods_and_checks": ["DFT, in supercells of 120 to 224 sites, with the screened hybrid HSE06, r²SCAN with 1/ε∞ of exact exchange (DD-r²SCAN), the middle-range hybrid HISS and plain r²SCAN. Each has its own band edges and its own curves, along the line between the two charges' minima. A small v is a vacancy. These missed their lab check: 20 in HSE06, mostly in GaN, were too large by 0.17 eV on average (53% of their mean), as an offset and not a factor, though changes within a host were good to 28%."], "members": [{"member": "(+1/0)", "note": "Its own record has further notes.", "HSE06": 0.86, "DD-r²SCAN": 0.91, "HISS": 0.98, "r²SCAN": 0.7}, {"member": "(0/-1)", "HSE06": 0.85, "DD-r²SCAN": 0.88, "HISS": 0.95, "r²SCAN": 0.71}, {"member": "(-1/-2)", "note": "r²SCAN's rests on an extended curve.", "HSE06": 0.87, "DD-r²SCAN": 0.91, "HISS": 0.98, "r²SCAN": 0.77}], "agreement": {"margin": 0.03, "all methods": {"on_each_member's_sign": {"agree": 3, "disagree": 0}, "on_each_pair's_order": {"agree": 0, "disagree": 0, "too_close_to_tell": 3}}, "DD-r²SCAN against HSE06": {"on_each_member's_sign": {"agree": 3, "disagree": 0}, "on_each_pair's_order": {"agree": 0, "disagree": 0, "too_close_to_tell": 3}, "mean_difference": 0.04, "mean_absolute_difference_as_percent_of_the_mean_size": 4.7, "mean_absolute_difference_in_changes_between_members_as_percent_of_their_mean_size": null}, "HISS against HSE06": {"on_each_member's_sign": {"agree": 3, "disagree": 0}, "on_each_pair's_order": {"agree": 0, "disagree": 0, "too_close_to_tell": 3}, "mean_difference": 0.11, "mean_absolute_difference_as_percent_of_the_mean_size": 12.8, "mean_absolute_difference_in_changes_between_members_as_percent_of_their_mean_size": null}, "r²SCAN against HSE06": {"on_each_member's_sign": {"agree": 3, "disagree": 0}, "on_each_pair's_order": {"agree": 0, "disagree": 0, "too_close_to_tell": 3}, "mean_difference": -0.133, "mean_absolute_difference_as_percent_of_the_mean_size": 15.5, "mean_absolute_difference_in_changes_between_members_as_percent_of_their_mean_size": null}}}, {"quantity": "the classical barrier to capturing an electron, in eV, where the level is in the gap and the curves give one under 2.5", "methods_and_checks": ["DFT, in supercells of 120 to 224 sites, with the screened hybrid HSE06, r²SCAN with 1/ε∞ of exact exchange (DD-r²SCAN), the middle-range hybrid HISS and plain r²SCAN. Each has its own band edges and its own curves, along the line between the two charges' minima. A small v is a vacancy. These missed their lab check: half of 16 in HSE06 were 0.12 to 2.3 eV where the measured activation energy is under 0.09, so a high one doesn't show that the real capture is slow."], "members": [{"member": "(+1/0)", "note": "Its own record has further notes. HSE06's, DD-r²SCAN's, HISS's and r²SCAN's rest on an extended curve."}, {"member": "(0/-1)", "HSE06": 0.07, "r²SCAN": 0.01}, {"member": "(-1/-2)", "DD-r²SCAN": 0.01, "HISS": 0.0}]}, {"quantity": "the classical barrier to capturing a hole, in eV, where the level is in the gap and the curves give one under 2.5", "methods_and_checks": ["DFT, in supercells of 120 to 224 sites, with the screened hybrid HSE06, r²SCAN with 1/ε∞ of exact exchange (DD-r²SCAN), the middle-range hybrid HISS and plain r²SCAN. Each has its own band edges and its own curves, along the line between the two charges' minima. A small v is a vacancy. These missed their lab check: half of 16 in HSE06 were 0.12 to 2.3 eV where the measured activation energy is under 0.09, so a high one doesn't show that the real capture is slow."], "members": [{"member": "(+1/0)", "note": "Its own record has further notes.", "HSE06": 0.0, "DD-r²SCAN": 0.05, "HISS": 0.02, "r²SCAN": 0.05}, {"member": "(0/-1)", "note": "HSE06's, DD-r²SCAN's, HISS's and r²SCAN's rest on an extended curve.", "r²SCAN": 0.02}, {"member": "(-1/-2)"}]}]}